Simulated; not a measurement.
{"formula": "NaCa4(BO3)3", "space_group": "Ama2", "property": "Seebeck coefficient against doping and temperature", "of": {"carriers": "electrons"}, "method": {"name": "Boltzmann equation at a constant relaxation time, on r²SCAN's bands with spin–orbit coupling", "program": "The DFT code and BoltzTraP2 26.3.1", "known_error": "In our only tests with gaps over 1 eV in r²SCAN, on three oxides and TiCoSb, whose gaps reach 2.2 eV, it fell short of all 14 measured coefficients, typically by a third. Our checks add no k-points between the lines that a note describes, so a value can occasionally be off by several times what they show, above all where many bands cross near an edge, as in a supercell."}, "notes": ["Each mass is that of one parabolic band with as many electrons and the same conductivity or Seebeck coefficient.", "The values without an axis are for grains of all orientations side by side.", "While one sign of carrier conducts, the coefficient depends on how the relaxation time changes with energy, and not on its length. The second set of values has scattering in proportion to the density of states, which in doped crystals missed measurements by more, nearly always falling short, and sometimes had the wrong sign.", "The highest power factor is sought among the dopings of 10¹⁷ to 10²¹ per cm³ that give the coefficient the carriers' own sign, and leave the Fermi level within 0.5 eV of the gap.", "Doping only moves the Fermi level in the static crystal's bands, which is crude at 10²¹ per cm³. Phonon drag and polarons are left out, and whether the crystal can be so doped or so heated isn't calculated.", "The remaining notes are on the crystal's structure and ground state.", "The gap in r²SCAN is typically 20 to 30% too narrow, by our tests."], "structure": {"cell": {"a": 10.655, "b": 11.205, "c": 6.469}, "sites": [["Na", "4b", 0.25, 0.0727, 0.0051], ["Ca", "4a", 0, 0, 0.4318], ["Ca", "4b", 0.25, 0.3497, 0.205], ["Ca", "8c", 0.0282, 0.2861, 0.5719], ["B", "4a", 0, 0, 0.8558], ["B", "4b", 0.25, 0.1217, 0.4189], ["B", "4b", 0.25, 0.3286, 0.7792], ["O", "4a", 0, 0, 0.0672], ["O", "4b", 0.25, 0.0458, 0.5828], ["O", "4b", 0.25, 0.3602, 0.5744], ["O", "8c", 0.0284, 0.3964, 0.2506], ["O", "8c", 0.1389, 0.161, 0.3255], ["O", "8c", 0.1386, 0.3107, 0.885]], "relaxed_in": "r²SCAN", "starting_structure": "a measured one from the Crystallography Open Database"}, "values": {"net_doping_per_cm3": [1e+18, 1e+19, 1e+20, 1e+21], "seebeck_coefficient_microvolt_per_K": {"300 K": [-423, -230, -78, null], "600 K": [-513, -317, -139, null], "900 K": [-566, -369, -182, null]}, "seebeck_coefficient_with_scattering_by_density_of_states_microvolt_per_K": {"300 K": [-378, -188, -51, null], "600 K": [-465, -270, -99, null], "900 K": [-515, -319, -136, null]}, "seebeck_coefficient_by_axis_microvolt_per_K": {"a": {"300 K": [null, null, -79, null], "600 K": [-514, -318, -140, null], "900 K": [-568, -370, -184, null]}, "b": {"300 K": [-422, -230, -78, null], "600 K": [-513, -317, -139, null], "900 K": [-566, -369, -183, null]}, "c": {"300 K": [-422, -230, -78, null], "600 K": [-512, -316, -138, null], "900 K": [-565, -368, -181, null]}}, "conductivity_over_relaxation_time_1e18_per_ohm_m_s": {"300 K": [0.048, 0.48, 4.6, null], "600 K": [0.046, 0.46, 4.5, null], "900 K": [0.045, 0.45, 4.3, null]}, "conductivity_over_relaxation_time_by_axis_1e18_per_ohm_m_s": {"a": {"300 K": [null, null, 4.7, null], "600 K": [0.047, 0.47, 4.6, null], "900 K": [0.046, 0.46, 4.5, null]}, "b": {"300 K": [0.054, 0.54, 5.1, null], "600 K": [0.052, 0.52, 5.0, null], "900 K": [0.05, 0.5, 4.8, null]}, "c": {"300 K": [0.041, 0.41, 3.9, null], "600 K": [0.04, 0.4, 3.8, null], "900 K": [0.038, 0.38, 3.7, null]}}, "fermi_level_above_the_conduction_band_bottom_eV": {"300 K": [-0.06, 0.0, 0.13, null], "600 K": [-0.18, -0.05, 0.11, null], "900 K": [-0.32, -0.14, 0.08, null]}, "conductivity_mass_in_electron_masses": {"300 K": [0.59, 0.59, 0.61, null], "600 K": [0.61, 0.61, 0.63, null], "900 K": [0.63, 0.63, 0.65, null]}, "seebeck_mass_in_electron_masses": {"300 K": [0.58, 0.58, 0.59, null], "600 K": [0.58, 0.58, 0.59, null], "900 K": [0.59, 0.59, 0.59, null]}, "highest_power_factor_over_relaxation_time_1e10_W_per_m_K2_s": {"300 K": 3.1, "600 K": 8.6, "900 K": 15}, "doping_at_that_power_factor_per_cm3": {"300 K": 4e+19, "600 K": 1e+20, "900 K": 2e+20}, "seebeck_coefficient_at_that_power_factor_microvolt_per_K": {"300 K": -129, "600 K": -136, "900 K": -142}, "gap_of_these_bands_eV": 4.86}, "ground_state": {"method": "r²SCAN", "program": "dft", "energy_above_hull_meV_per_atom": 3, "magnetic_order": "none"}, "notes_on_the_results": {"notes": ["The bands have a gap of 4.86 eV, against a gap of 4.86 eV without spin–orbit coupling.", "Within 0.3 eV of their bottom, the conduction bands have minima at Γ (one valley).", "The sums count the calculated bands' states within 1.2 eV of the band edges, with BoltzTraP2's limit on the Fermi function's argument (fd._FD_XMAX) set to 60. For the second set, our script finds the mean squared velocity at each energy in bins of 0.005 meV, on up to eight randomly shifted k-meshes.", "BoltzTraP2 interpolated the bands from 248 k-points that symmetry leaves distinct, and misses further points near the edges by about 1 meV. The crystal's lattice planes lie up to 10.7 Å apart, so each k-point near a band edge was put on a line of 12 across the zone, at right angles to those planes. As a check, the sums were repeated with lines of half as many, and with a Fourier series that is smoother from one line to the next, each time with other random shifts. That changes the given tables of Seebeck coefficients and conductivities by 4% or less, with a coefficient's size taken as at least 86 μV/K and at most 500. Any that it changes by over 5%, or doesn't give, is null, as is an axis's coefficient wherever its conductivity is. So is any mass or power factor that rests on one, or itself changes by over 10%, or whose best doping isn't settled.", "A Seebeck coefficient is also null where the Fermi level would lie over 0.5 eV beyond the gap, which wasn't calculated."]}, "run_times": {"this_property": ["r²SCAN+SOC single point with band energies, 3 runs (34 atoms, 24 k-points): from 71 s (bands at 26 k-points) to 2.1 min (bands at 72 k-points) on 16 vCPUs (Intel Xeon), summing to 4.5 min.", "r²SCAN+SOC single point with band energies (34 atoms, 24 k-points, bands at 165 k-points): 8.6 min on 16 vCPUs (Intel Xeon).", "BoltzTraP2, band interpolation and Boltzmann transport, 3 runs (34 atoms, 34 bands): from 44 s (248 irreducible k-points) to 50 s (159 irreducible k-points) on 4 vCPUs (AMD EPYC), summing to 2.4 min.", "BoltzTraP2, band interpolation and search for valleys (34 atoms, 34 bands, 89 irreducible k-points): 2 s on 4 vCPUs (AMD EPYC).", "Together these used 3.6 vCPU-hours."]}}